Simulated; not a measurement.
{"material": "ZrO2 with La on 3.12% of the cation sites, Gd on 3.12% of the cation sites and compensating vacancies on 1.56% of the O sites, stress-free", "series": ["ZrO2 with 1 La on cation sites, 1 X on cation sites and 1 anion vacancy, in a cell of 32 formula units, stress-free: the element X changes", "Fluorite oxides with 1 La on cation sites, 1 Gd on cation sites and 1 anion vacancy, in a cell of 32 formula units, stress-free: the host changes", "ZrO2 with 1 X on cation sites, 1 Gd on cation sites and 1 anion vacancy, in a cell of 32 formula units, stress-free: the element X changes", "ZrO2 with n La on cation sites, n Gd on cation sites and n anion vacancies, in a cell of 32 formula units, stress-free: the number n changes"], "method": "Plane-wave PAW DFT in our DFT code, with static nuclei, in a neutral periodic cell of 32 formula units, Zr30LaGdO63. Structures were searched with the learned potential PET-MAD, which also proposed the steps, and relaxed on r²SCAN+rVV10's forces at the k-point (¼, ¼, ¼). Values in r²SCAN, PBEsol and LDA are each relaxed again in that functional, on its own lattice, and HSE06's are single points on the r²SCAN+rVV10 structures. Energies, gaps and charges are taken on four k-points that include Γ, after a search for lower electronic states, which also tries spin in the main method, and in the others if the gap is narrow. A gap is between the last filled and the first empty level there, a defect's included. The smooth cutoff is centred at 570 eV, or 510 eV in HSE06. The cell's edges are free and its angles held. The polar phase's long axis is a, its polar and spacer layers alternate along b, and its polar axis is c. Space groups are those of the pure oxides. The starting state was tested for a plateau by relaxing its atoms further, towards 0.001 eV/Å, and then its cell if they moved, and any fall of over 0.5 meV per formula unit was kept. The reversed states and any minimum on a route weren't tested so. The cations are in one fixed quasi-random arrangement. The 4f shell of Gd is held in the core. Coordinations are Hoppe's effective ones, with their weighted bond lengths. The dopants' and vacancies' sites aren't searched again in the reversed state, so it can differ in energy. Uniform reversal is a climbing elastic band on which the rows of anions along c are held in step, as is the ions' net shift along a and b. The atoms are otherwise free. A barrier is its top over the starting state. That top wasn't tested for a second unstable direction, so a lower way may lie beside it. The polarisation is half the charge that a reversal moves along c, by Berry phases. Those phases, and the images' and the reversed state's energies, are at (¼, ¼, ¼). The steepest slope is the field along c at which the band's own path would run downhill throughout. Nothing is relaxed in a field, so it only estimates the intrinsic coercive field. Real films switch by nuclei and moving walls, at lower fields. The free path holds no atoms, and its barrier depends on the cell's size. It was searched with PET-MAD, on which its way between the saddles rests. The other methods have only the saddle that is highest in the main one.", "known_errors": ["The checks against measurements give mean differences, for r²SCAN+rVV10 unless another method is named. Our marks were set beforehand. A value's is in brackets, and changes between compositions or stresses have to be within 50% of their size, with 80% going the right way.", "The polarisation by the tetragonal route, against spontaneous ones inferred from Y-doped HfO2 films: 12% off on 3 values (mark 20%). This met our marks.", "That polarisation, against √3 times the remanent one of (111) HfO2 films with Ce, Y or Zr: 2.1 times as large on 5 values (mark 20%); the changes are 46% off; 2 of 2 go the right way. This missed our marks. A remanent value counts only the part of a film that is polar and switches.", "The steepest slope of a uniform reversal's energy against its polarisation, on the route where it's least, against the coercive fields along c of (111) HfO2 films with Ce, Y or Zr: 7.7 times as large on 5 values (mark 50%). This missed our marks. Films switch by nuclei and moving walls.", "Barriers have no measured values. Other dopants weren't checked, nor the effects of vacancies or strain.", "VASP's r²SCAN+rVV10 differs by 4% on 22 barriers (of 74 meV per formula unit on average).", "In undoped crystals, on 24 barriers (of 106 meV per formula unit on average), the differences from the RPA are 5% for r²SCAN+rVV10, 7% for r²SCAN, 5% for PBEsol, 9% for LDA and 12% for HSE06.", "The free path is searched twice, the second time harder, and the lower sound one is kept. ", "Our DFT code warns that the Berry phases' mesh is coarse, but 2×2×4 k-points changed 15 polarisations by 0.3% at most.", "Another quasi-random arrangement of the dopants changed 48 uniform barriers by 11% on average, and 37 meV per formula unit at most."], "doubts": ["Some of these results are doubtful; see the notes after them."], "starting_state": {"r²SCAN+rVV10": {"a_b_c_A": [5.291, 5.079, 5.118], "volume_per_cation_site_A3": 34.38, "by_element": {"La": {"coordination": 6.4, "bond_A": 2.402, "bader_charge_e": 2.12}, "Zr": {"coordination": 6.6, "bond_A": 2.144, "bader_charge_e": 2.68}, "Gd": {"coordination": 6.8, "bond_A": 2.299, "bader_charge_e": 2.21}, "O": {"coordination": 3.3, "bond_A": 2.149, "bader_charge_e": -1.35}}, "mean_anion_shifts_from_fluorite_A": {"tetragonal_along_a": 0.349, "polar_along_c": 0.281, "antipolar_along_c": 0.276}}, "gap_eV": {"r²SCAN+rVV10": 3.8, "HSE06": 4.86}}, "uniform_reversal": {"by the tetragonal structure": {"motion": "The threefold oxygens go back through their fluorite sites, and the same layers end polar.", "barrier_meV_per_formula_unit": {"r²SCAN+rVV10": 37.7, "r²SCAN": 35.9, "PBEsol": 34.7, "HSE06": 33.4}, "polarisation_uC_per_cm2": {"r²SCAN+rVV10": 47.3, "r²SCAN": 45.4, "PBEsol": 47.9, "LDA": 49.2}, "steepest_slope_as_a_field_there_and_back_MV_per_cm": {"r²SCAN+rVV10": [8.0, 4.9], "r²SCAN": [7.9, 4.1], "PBEsol": [7.6, 5.2], "LDA": [9.3, 7.4]}, "reversed_state's_energy_meV_per_formula_unit": {"r²SCAN+rVV10": 28.0, "r²SCAN": 25.9, "PBEsol": 24.2, "LDA": 25.6}, "r²SCAN+rVV10": {"tetragonal_minimum": "yes", "anions'_mean_travel_against_the_cations_A": 0.523, "effective_charge_of_an_anion_over_that_travel_e": -1.97, "images": {"charge_switched_uC_per_cm2": [0.0, 6.5, 12.3, 18.5, 25.4, 36.5, 47.5, 58.3, 68.1, 76.9, 82.9, 88.5, 94.7], "energy_meV_per_formula_unit": [0.0, 5.2, 15.0, 23.5, 26.7, 20.2, 11.9, 19.2, 32.3, 37.6, 35.5, 31.1, 28.0], "largest_force_left_eV_per_A": 0.07}}, "top": {"r²SCAN+rVV10": {"a_b_c_A": [5.262, 5.115, 5.131], "volume_per_cation_site_A3": 34.52, "by_element": {"La": {"coordination": 6.6, "bond_A": 2.376, "bader_charge_e": 2.13}, "Zr": {"coordination": 6.4, "bond_A": 2.139, "bader_charge_e": 2.69}, "Gd": {"coordination": 7.0, "bond_A": 2.304, "bader_charge_e": 2.21}, "O": {"coordination": 3.2, "bond_A": 2.148, "bader_charge_e": -1.35}}, "mean_anion_shifts_from_fluorite_A": {"tetragonal_along_a": 0.3, "polar_along_c": -0.139, "antipolar_along_c": -0.116}}, "gap_eV": {"r²SCAN+rVV10": 3.97, "HSE06": 5.05}}}, "with the layers changing roles": {"motion": "The spacer layers turn polar as the polar ones turn into spacers. Halfway is the Pbcn structure, or the tetragonal one where the antipolar shift vanishes.", "barrier_meV_per_formula_unit": {"r²SCAN+rVV10": 38.6, "r²SCAN": 36.6, "PBEsol": 36.4, "LDA": 34.7, "HSE06": 35.2}, "polarisation_uC_per_cm2": {"r²SCAN+rVV10": 47.4, "r²SCAN": 45.2, "PBEsol": 47.8, "LDA": 49.7}, "steepest_slope_as_a_field_there_and_back_MV_per_cm": {"r²SCAN+rVV10": [7.7, 6.6], "r²SCAN": [7.6, 6.6], "PBEsol": [7.6, 6.4], "LDA": [8.0]}, "reversed_state's_energy_meV_per_formula_unit": {"r²SCAN+rVV10": 18.4, "r²SCAN": 16.1, "PBEsol": 17.5, "LDA": 20.1}, "antipolar_shift_near_halfway_A": {"r²SCAN+rVV10": 0.02, "r²SCAN": 0.03, "PBEsol": 0.02, "LDA": 0.02}, "r²SCAN+rVV10": {"anions'_mean_travel_against_the_cations_A": 0.526, "effective_charge_of_an_anion_over_that_travel_e": -1.97, "images": {"charge_switched_uC_per_cm2": [0.0, 5.5, 10.9, 16.8, 23.1, 29.5, 37.2, 45.9, 58.7, 65.8, 72.6, 78.7, 84.2, 89.6, 94.8], "energy_meV_per_formula_unit": [0.0, 3.4, 11.6, 21.0, 27.8, 29.8, 27.1, 23.0, 27.2, 35.2, 38.5, 35.8, 28.9, 21.7, 18.4], "largest_force_left_eV_per_A": 0.06}}, "top": {"r²SCAN+rVV10": {"a_b_c_A": [5.256, 5.118, 5.129], "volume_per_cation_site_A3": 34.49, "by_element": {"La": {"coordination": 6.5, "bond_A": 2.382, "bader_charge_e": 2.13}, "Zr": {"coordination": 6.3, "bond_A": 2.137, "bader_charge_e": 2.69}, "Gd": {"coordination": 7.2, "bond_A": 2.312, "bader_charge_e": 2.21}, "O": {"coordination": 3.2, "bond_A": 2.145, "bader_charge_e": -1.35}}, "mean_anion_shifts_from_fluorite_A": {"tetragonal_along_a": 0.297, "polar_along_c": -0.113, "antipolar_along_c": 0.114}}, "gap_eV": {"r²SCAN+rVV10": 4.01, "HSE06": 5.08}}}, "across the cation planes": {"motion": "The threefold oxygens go on through a plane of cations, by the Pbcm structure. That moves charge the opposite way to the other two routes.", "barrier_meV_per_formula_unit": {"r²SCAN+rVV10": 121.8, "r²SCAN": 132.7, "PBEsol": 125.4, "LDA": 123.5, "HSE06": 151.0}, "polarisation_uC_per_cm2": {"r²SCAN+rVV10": 65.0, "r²SCAN": 66.6, "PBEsol": 65.4, "LDA": 65.3}, "steepest_slope_as_a_field_there_and_back_MV_per_cm": {"r²SCAN+rVV10": [14.0, 14.5], "r²SCAN": [14.8, 15.0], "PBEsol": [14.7, 14.9], "LDA": [14.8, 15.3]}, "reversed_state's_energy_meV_per_formula_unit": {"r²SCAN+rVV10": -3.7, "r²SCAN": -3.9, "PBEsol": -3.3, "LDA": -3.1}, "r²SCAN+rVV10": {"anions'_mean_travel_against_the_cations_A": 0.701, "effective_charge_of_an_anion_over_that_travel_e": -2.02, "images": {"charge_switched_uC_per_cm2": [0.0, 8.0, 18.2, 31.3, 46.9, 64.9, 83.2, 99.5, 112.0, 122.1, 130.1], "energy_meV_per_formula_unit": [0.0, 7.1, 31.0, 70.0, 106.4, 121.6, 105.1, 68.4, 32.1, 3.9, -3.7], "largest_force_left_eV_per_A": 0.08}}, "top": {"r²SCAN+rVV10": {"a_b_c_A": [5.321, 5.023, 5.036], "volume_per_cation_site_A3": 33.65, "by_element": {"La": {"coordination": 6.3, "bond_A": 2.424, "bader_charge_e": 2.12}, "Zr": {"coordination": 6.1, "bond_A": 2.127, "bader_charge_e": 2.67}, "Gd": {"coordination": 6.7, "bond_A": 2.314, "bader_charge_e": 2.2}, "O": {"coordination": 3.0, "bond_A": 2.121, "bader_charge_e": -1.34}}, "mean_anion_shifts_from_fluorite_A": {"tetragonal_along_a": 0.354, "polar_along_c": 0.619, "antipolar_along_c": 0.62}}, "gap_eV": {"r²SCAN+rVV10": 3.8, "HSE06": 4.82}}}}, "easiest_uniform_route": {"r²SCAN+rVV10": "by the tetragonal structure or with the layers changing roles (within 2 meV)", "r²SCAN": "by the tetragonal structure or with the layers changing roles (within 2 meV)", "PBEsol": "by the tetragonal structure or with the layers changing roles (within 2 meV)", "HSE06": "by the tetragonal structure or with the layers changing roles (within 2 meV)"}, "lowest_free_path_found": {"search": "PET-MAD relaxed 14 paths, towards 3 reversed states. The one that was kept, by its r²SCAN+rVV10 top, began as the route by the tetragonal structure, taken as a moving front. It has 2 high summits in PET-MAD, of which r²SCAN+rVV10 refined 1.", "barrier_meV_per_formula_unit": {"r²SCAN+rVV10": 32.7, "LDA": 27.2, "HSE06": 28.8}, "r²SCAN+rVV10": {"barrier_eV_per_cell": 1.05, "barrier_over_the_lowest_uniform_one": 0.87, "rows_of_oxygen_at_the_top": {"under a fifth of the way": 0, "on their way": 2, "over four fifths of the way": 6}}, "top": {"r²SCAN+rVV10": {"a_b_c_A": [5.259, 5.114, 5.131], "volume_per_cation_site_A3": 34.5, "by_element": {"La": {"coordination": 6.5, "bond_A": 2.386, "bader_charge_e": 2.13}, "Zr": {"coordination": 6.5, "bond_A": 2.142, "bader_charge_e": 2.69}, "Gd": {"coordination": 6.9, "bond_A": 2.301, "bader_charge_e": 2.21}, "O": {"coordination": 3.3, "bond_A": 2.15, "bader_charge_e": -1.35}}, "mean_anion_shifts_from_fluorite_A": {"tetragonal_along_a": 0.313, "polar_along_c": -0.173, "antipolar_along_c": -0.151}}, "gap_eV": {"r²SCAN+rVV10": 4.05, "HSE06": 5.13}}}, "changes": {"from": "ZrO2, stress-free", "the barrier to uniform reversal by the tetragonal structure, in meV per formula unit": {"r²SCAN+rVV10": -4.5, "r²SCAN": -4.9, "PBEsol": -6.8, "HSE06": -7.7, "methods_agree_on_the_sign": "yes"}, "the barrier to uniform reversal with the layers changing roles, in meV per formula unit": "Not compared, as the two cases' bands pass by different structures halfway.", "the barrier to uniform reversal across the cation planes, in meV per formula unit": {"r²SCAN+rVV10": -7.3, "r²SCAN": -9.7, "PBEsol": -9.4, "LDA": -7.2, "HSE06": -12.8, "methods_agree_on_the_sign": "yes"}, "the barrier on the lowest free path found, in meV per formula unit": {"r²SCAN+rVV10": -9.5, "LDA": -11.1, "HSE06": -12.1, "methods_agree_on_the_sign": "yes among these, but there is no value in r²SCAN and PBEsol", "note": "The two paths differ in kind, as only one has its rows in step at its top."}, "the polarisation that reverses by the tetragonal structure, in μC/cm²": {"r²SCAN+rVV10": -6.4, "r²SCAN": -6.3, "PBEsol": -6.6, "LDA": -7.2, "methods_agree_on_the_sign": "yes"}, "the polarisation that reverses across the cation planes, in μC/cm²": {"r²SCAN+rVV10": -1.5, "r²SCAN": -1.2, "PBEsol": -0.8, "LDA": -0.8, "methods_agree_on_the_sign": "yes"}}, "r²SCAN+rVV10_structure_at_the_top_by_the_tetragonal_structure": {"cell_A": [[10.524, 0.0, 0.0], [0.0, 10.23, 0.0], [0.0, 0.0, 10.262]], "fractional_positions": {"La": "0.9921 0.0000 0.0217", "Zr": "0.9947 0.0044 0.5327; 0.0089 0.2399 0.2771; 0.0089 0.2521 0.7750; 0.9888 0.5117 0.0308; 0.9916 0.4934 0.5154; 0.0046 0.7482 0.2823; 0.0238 0.7275 0.7611; 0.2527 0.0001 0.2742; 0.2634 0.0116 0.7796; 0.2391 0.2490 0.0250; 0.2410 0.2487 0.5274; 0.2688 0.5095 0.7831; 0.2376 0.7469 0.0305; 0.2468 0.7497 0.5263; 0.4899 0.0080 0.0309; 0.4860 0.0074 0.5272; 0.5049 0.2439 0.2784; 0.5104 0.2551 0.7766; 0.4897 0.5103 0.0322; 0.4895 0.5047 0.5254; 0.5078 0.7428 0.2853; 0.5166 0.7489 0.7783; 0.7534 0.0062 0.2809; 0.7425 0.0162 0.7636; 0.7363 0.2449 0.0290; 0.7423 0.2531 0.5223; 0.7554 0.5030 0.2767; 0.7650 0.5109 0.7788; 0.7345 0.7431 0.0385; 0.7527 0.7523 0.5292", "Gd": "0.2511 0.5029 0.2741", "O": "0.1435 0.1249 0.1519; 0.1006 0.1046 0.3936; 0.1468 0.1108 0.6426; 0.1162 0.1263 0.8864; 0.0807 0.3615 0.1238; 0.1485 0.3514 0.3856; 0.0801 0.3532 0.6219; 0.1759 0.3590 0.8673; 0.1283 0.6222 0.1407; 0.1003 0.6209 0.4042; 0.1531 0.6156 0.6506; 0.1174 0.6120 0.8965; 0.1008 0.8605 0.1506; 0.1667 0.8579 0.3829; 0.0917 0.8553 0.6250; 0.1500 0.8643 0.8788; 0.3908 0.1377 0.1536; 0.3506 0.1307 0.4040; 0.3944 0.1374 0.6550; 0.3596 0.1413 0.9034; 0.3388 0.3958 0.1054; 0.4131 0.3837 0.3817; 0.3316 0.3963 0.6241; 0.4300 0.4091 0.8656; 0.3898 0.6460 0.1479; 0.3642 0.6404 0.4056; 0.4053 0.6378 0.6539; 0.3632 0.6470 0.9010; 0.3319 0.9030 0.1130; 0.4145 0.8949 0.3727; 0.3396 0.8941 0.6264; 0.4249 0.9014 0.8686; 0.6383 0.1088 0.1469; 0.6031 0.1135 0.3962; 0.6390 0.1285 0.6424; 0.6031 0.1216 0.8963; 0.5823 0.3549 0.1258; 0.6619 0.3568 0.3741; 0.5864 0.3680 0.6272; 0.6764 0.3606 0.8721; 0.6343 0.6114 0.1558; 0.6093 0.6136 0.4044; 0.6560 0.6310 0.6561; 0.6145 0.6216 0.9045; 0.5801 0.8545 0.1278; 0.6628 0.8582 0.3839; 0.5978 0.8783 0.6393; 0.6926 0.8704 0.8883; 0.8774 0.1478 0.1572; 0.8543 0.1288 0.4051; 0.8927 0.1337 0.6494; 0.8511 0.1360 0.8909; 0.8266 0.4050 0.1088; 0.9061 0.3869 0.3679; 0.8324 0.3944 0.6216; 0.9272 0.4096 0.8637; 0.8856 0.6362 0.1552; 0.8522 0.6289 0.4023; 0.9042 0.6257 0.6448; 0.8690 0.6606 0.8988; 0.8333 0.8825 0.1412; 0.9078 0.8825 0.3945; 0.8514 0.8820 0.6565"}}, "notes_on_the_results": {"doubts": ["In r²SCAN and PBEsol no saddle was found near the free path's top, so it has no value there."]}, "run_times": ["tighter r²SCAN+rVV10 relaxations of the phases in our DFT code, 12 runs (95 atoms): 37 to 142 s each on 8 vCPUs (AMD EPYC, Intel Xeon).", "one route's r²SCAN+rVV10 relaxations and elastic bands in our DFT code, with starts and steps from PET-MAD, 3 runs (95 atoms): 1,771 to 4,248 s each on 8 vCPUs (Intel Xeon).", "a search for paths with PET-MAD, and its r²SCAN+rVV10 saddles in our DFT code, 2 runs (95 atoms): 1,730 to 1,962 s each on 16 vCPUs (Intel Xeon).", "r²SCAN+rVV10 single points in our DFT code, with a search for lower electronic states and Bader charges (95 atoms): 2,964 s on 8 vCPUs (Intel Xeon).", "the phases, bands and saddle relaxed again in r²SCAN, in our DFT code, with steps from PET-MAD (95 atoms): 3,894 s on 8 vCPUs (Intel Xeon).", "tighter r²SCAN relaxations of the phases in our DFT code (95 atoms): 250 s on 8 vCPUs (AMD EPYC).", "r²SCAN single points in our DFT code, with a search for lower electronic states (95 atoms): 1,123 s on 8 vCPUs (Intel Xeon).", "the phases, bands and saddle relaxed again in PBEsol, in our DFT code, with steps from PET-MAD (95 atoms): 2,607 s on 8 vCPUs (Intel Xeon).", "tighter PBEsol relaxations of the phases in our DFT code (95 atoms): 190 s on 8 vCPUs (AMD EPYC).", "PBEsol single points in our DFT code, with a search for lower electronic states (95 atoms): 720 s on 8 vCPUs (Intel Xeon).", "the phases, bands and saddle relaxed again in LDA, in our DFT code, with steps from PET-MAD (95 atoms): 1,385 s on 8 vCPUs (Intel Xeon).", "tighter LDA relaxations of the phases in our DFT code (95 atoms): 152 s on 8 vCPUs (AMD EPYC).", "LDA single points in our DFT code, with a search for lower electronic states (95 atoms): 356 s on 8 vCPUs (AMD EPYC).", "HSE06 single points in our DFT code, with a search for lower electronic states (95 atoms): 2,210 s on 16 vCPUs (Intel Xeon).", "r²SCAN+rVV10 single points in our DFT code, with a search for lower electronic states and Berry phases (95 atoms): 1,693 s on 8 vCPUs (Intel Xeon).", "r²SCAN single points in our DFT code, with a search for lower electronic states and Berry phases (95 atoms): 2,045 s on 8 vCPUs (Intel Xeon).", "PBEsol single points in our DFT code, with a search for lower electronic states and Berry phases (95 atoms): 1,004 s on 8 vCPUs (Intel Xeon).", "LDA single points in our DFT code, with a search for lower electronic states and Berry phases (95 atoms): 793 s on 8 vCPUs (Intel Xeon).", "r²SCAN+rVV10 single points in our DFT code, with a search for lower electronic states, 2 runs (95 atoms): 174 to 472 s each on 8 vCPUs (Intel Xeon).", "HSE06 single points in our DFT code, with a search for lower electronic states (95 atoms): 13 s on one H100."]}